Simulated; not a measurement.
{"formula": "Tl2Ac2Ti3O10", "space_group": "I4/mmm", "property": "electric field gradients and quadrupole couplings", "method": {"name": "r²SCAN+rVV10", "program": "dft", "known_error": "In our tests on 74 crystals, 83 quadrupole couplings of various elements lay typically 10% from the measured ones, and within 25% four times in five, though small ones can be far off."}, "notes": ["The gradients are for atoms at rest. Vzz is the tensor's principal value of largest size. A coupling is the size of eQVzz/h, for the isotope's tabulated quadrupole moment Q (Stone, IAEA, INDC(NDS)-0833, 2021). A site's number counts its element's sites in the structure's order.", "Spin–orbit coupling is left out, which can move the gradients at and beside Tl. In our tests it moved some heavy elements' by next to nothing, and Bi's in Bi₂Se₃ by over half.", "We haven't compared a gradient at Tl and Ac with measurement, so the known error doesn't cover it.", "The remaining notes are on the crystal's structure and ground state.", "The gap in r²SCAN+rVV10 is typically 20 to 30% too narrow, by our tests."], "structure": {"cell": {"a": 3.897, "c": 31.26}, "sites": [["Tl", "4e", 0, 0, 0.2906], ["Ac", "4e", 0, 0, 0.4308], ["Ti", "2a", 0, 0, 0], ["Ti", "4e", 0, 0, 0.1373], ["O", "4c", 0, 0.5, 0], ["O", "4e", 0, 0, 0.0617], ["O", "4e", 0, 0, 0.193], ["O", "8g", 0, 0.5, 0.1247]], "relaxed_in": "r²SCAN+rVV10", "starting_structure": "a guess, made by putting other elements into another crystal's structure, and relaxing or resizing it with learned potentials"}, "values": {"sites": {"Tl": {"Vzz_1e21_V_per_m2": 8.79, "asymmetry": 0.0}, "Ac": {"Vzz_1e21_V_per_m2": 2.72, "asymmetry": 0.0}, "Ti1": {"Vzz_1e21_V_per_m2": -2.75, "asymmetry": 0.0, "Vzz_axis": "along c (towards a neighbouring O)", "isotope": "49Ti", "quadrupole_coupling_size_MHz": 16.4, "highest_NQR_line_MHz": 3.52}, "Ti2": {"Vzz_1e21_V_per_m2": -0.77, "asymmetry": 0.0, "Vzz_axis": "along c (towards a neighbouring O)", "isotope": "49Ti", "quadrupole_coupling_size_MHz": 4.62, "highest_NQR_line_MHz": 0.99}, "O1": {"Vzz_1e21_V_per_m2": 0.8, "asymmetry": 0.69, "isotope": "17O", "quadrupole_coupling_size_MHz": 0.494, "highest_NQR_line_MHz": 0.138}, "O2": {"Vzz_1e21_V_per_m2": 0.045, "asymmetry": 0.0, "isotope": "17O", "quadrupole_coupling_size_MHz": 0.028, "highest_NQR_line_MHz": 0.008}, "O3": {"Vzz_1e21_V_per_m2": -2.43, "asymmetry": 0.0, "isotope": "17O", "quadrupole_coupling_size_MHz": 1.51, "highest_NQR_line_MHz": 0.452}, "O4": {"Vzz_1e21_V_per_m2": 2.49, "asymmetry": 0.14, "isotope": "17O", "quadrupole_coupling_size_MHz": 1.54, "highest_NQR_line_MHz": 0.461}}}, "ground_state": {"method": "r²SCAN+rVV10", "program": "dft", "energy_above_hull_meV_per_atom": 0, "magnetic_order": "none"}, "run_times": {"this_property": ["r²SCAN+rVV10 single point with electric field gradients (17 atoms, 200 k-points): 44 s on 4 vCPUs (Intel Xeon)."]}}